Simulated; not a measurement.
{"formula": "Ga2O3", "space_group": "C2/m", "property": "point defect", "of": {"defect": "interstitial Al"}, "method": {"name": "DD-RSH-CAM supercell at one k-point, with the atoms relaxed from where r²SCAN left them after a search in PBEsol, and corrected for its size, with r²SCAN's changes of energy in a larger supercell of 160 atoms", "program": "VASP 6.6.1, with our DFT code for the band gap and the permittivities, and pydefect 0.10.1 for the correction", "known_error": "This sort of defect wasn't checked systematically, but donors' levels deeper than 0.1 eV were 0.4 eV from measured ones on average, and anion vacancies' 0.2 eV; those tests had no larger supercell and no relaxation in the hybrid. This method failed a later check on impurities of many sorts, though it would have passed without the cases in Ge. It missed 6 of 24 measured levels, and we allowed at most a fifth. With each missed one put at a band edge, it was off by 19% of the gap on average, and a guess of mid-gap by 28%. That leaves out 82 more, which it hadn't settled or hadn't been run for. Of the 17 in hosts other than Ge it missed 3, and was off by 14%, against that guess's 25%."}, "notes": ["Charges from +3 to +1 were calculated, in a supercell of 80 atoms whose images lie 9.5 Å apart. There, at one mean-value k-point, away from Γ, VASP relaxed 24 defect structures with PBEsol, and then, with r²SCAN, the best at each charge that the defect held. A relaxation stops, often at its first step in the second functional, once it is predicted to gain under 4 meV more in the first or 8 meV in the second, and that gain is counted. One that runs out of steps may have up to 50 meV left. The size correction (after Kumagai and Oba) uses a static permittivity of 10.0 to 12.4 by axis.", "Only its likeliest places were calculated, so a lower one may have been missed. Only the nearest neighbours are listed, so longer bonds may be left out.", "In our tests on nine oxides of Zn, Cd or main-group metals, DD-RSH-CAM's gap was always wider than the measured one, by 0.7 eV on average. So this gap may be too wide, and levels may lie nearer one edge or both than is given.", "The remaining notes are on the crystal's structure and ground state.", "The gap in r²SCAN is typically 20 to 30% too narrow, by our tests."], "caution": "Some of these results are doubtful; see the notes after them.", "structure": {"cell": {"a": 12.255, "b": 3.039, "c": 5.808, "beta": 103.81}, "sites": [["Ga", "4i", 0.0905, 0, 0.2948], ["Ga", "4i", 0.3413, 0, 0.1855], ["O", "4i", 0.1642, 0, 0.6092], ["O", "4i", 0.1733, 0, 0.0635], ["O", "4i", 0.4963, 0, 0.7562]], "relaxed_in": "r²SCAN", "starting_structure": "a measured one from the Crystallography Open Database"}, "values": {"host_band_gap_eV": 5.73, "stable_charges": null, "transition_levels": [{"charges": "+3/+2", "above_valence_band_eV": null, "below_conduction_band_eV": null}, {"charges": "+2/+1", "above_valence_band_eV": null, "below_conduction_band_eV": null}, {"charges": "+1/0", "above_valence_band_eV": null, "below_conduction_band_eV": null}]}, "ground_state": {"method": "r²SCAN", "program": "our DFT code", "energy_above_hull_meV_per_atom": 0, "magnetic_order": "none"}, "notes_on_the_results": {"notes": ["VASP then relaxed the perfect cell and four of the defect's structures in DD-RSH-CAM, on the same lattice. The perfect cell's atoms moved by up to 0.05 Å, which gained 0.13 eV, and the defect's structures were given the same moves beforehand. The valence-band top is the perfect cell's highest level, moved by r²SCAN's step from its k-point to the true top. The gap of 5.73 eV is DD-RSH-CAM's by our DFT code on r²SCAN's structure, plus the 0.06 eV by which relaxing widened it at the cell's k-point. DD-RSH-CAM's share of exact exchange falls from 100% at short range to 26% at long range, which is the inverse of the crystal's electronic permittivity, and is half way between at 0.3 Å.", "With r²SCAN, VASP also relaxed the states that are stable or nearly so in a larger supercell, of 160 atoms whose images lie 12.2 Å apart, and corrected them likewise. That changed their energies by +0.17 eV at +3. DD-RSH-CAM wasn't run in that cell, and its energies at those charges are given the same changes.", "As the Fermi level rises through the gap, the defect's charge seems to go from +3 to +2, then +1, then 0. (+3/+2) isn't settled: at a charge of +2, no state was found that holds its electron, but with a calculated band mass of 0.26 free-electron masses that would be bound too tightly for a hydrogen-like model. Whatever that state's energy, the charges +3 and +1 cross 5.50 eV above the valence-band top and 0.23 eV below the conduction-band bottom. (+2/+1) isn't settled: at a charge of +2, no state was found that holds its electron, but with a calculated band mass of 0.26 free-electron masses that would be bound too tightly for a hydrogen-like model. The charge of +1 may not be stable at all, since the state at a charge of +2 may lie lower. (+1/0) is shallow: no supercell had that charge, and a hydrogen-like model with a calculated band mass of 0.26 free-electron masses binds it by roughly 0.03 eV. No negative state was found to be stable in the gap.", "Counting from the valence-band top, the study from r²SCAN's energies, in HSE06's gap of 4.2 eV, has (+3/+2) not settled; (+2/+1) not settled; (+1/0) not settled. Not all of that study's levels are settled.", "At a charge of +3, it has 5 O at 1.78 to 2.09 Å, and one Ga atom has moved 1.6 Å away from it. At a charge of +1, it has 4 O at 1.76 to 1.89 Å, and one Ga atom has moved 0.8 Å away from it.", "The defect's own relaxation in DD-RSH-CAM gained 0.25 eV at +3, 0.08 eV at +2 and 0.08 eV at +1.", "No run was made at a charge of 0, so a deeper state there isn't ruled out. No run was made at a negative charge, since the search stops where PBEsol shows no level of the defect's own for more electrons, so such a state isn't ruled out.", "These further numbers aren't settled. Another state at a charge of +2 isn't counted, since some of the charge is in a band. If it is counted, then by DD-RSH-CAM's own states, at +3, +2 and +1, (+3/+2) lies 0.63 eV below the conduction-band bottom. The energy of so spread an electron depends on the cell. At its one k-point, the perfect crystal's lowest empty level lies 0.94 eV above the conduction-band bottom, and the electron gains up to 0.50 eV by exchange with itself.", "This defect has settled charges or levels only in r²SCAN, so no other functional confirms them.", "Across a series of dopants between the atoms in this crystal, r²SCAN, HSE06 and DD-RSH-CAM mostly agree on the trend of the levels that all three give as values. Among 9 dopants, 30 pairs of those levels have the same charges and lie at least 5% of the gap apart in some functional, and all three put 28 of these pairs in the same order. That leaves out any level that one of them doesn't settle, on which they may agree less. On whether a dopant can turn positive, negative, both or neither anywhere in the gap, they agree for 9 of the 9 whose stable charges all three give."]}, "run_times": {"this_property": ["Our DFT code, r²SCAN DFPT permittivity and Born charges with their ground state (10 atoms, 96 k-points, further k-points of its own for the field's response): 20 s on 4 vCPUs (AMD EPYC 9R45).", "Our DFT code, RPA@r²SCAN dielectric matrix at one q-point with its ground state (10 atoms, 6 k-points, 943 empty bands, 150 eV screening cutoff): 6 s on 16 vCPUs (AMD EPYC).", "Our DFT code, DD-RSH-CAM single point (10 atoms, 72 k-points): 25 s on 16 vCPUs (AMD EPYC).", "Our DFT code, DD-RSH-CAM's screened stand-in single point with band energies (10 atoms, 72 k-points, bands at 5 k-points): 52 s on 16 vCPUs (AMD EPYC).", "Our DFT code, r²SCAN single point (10 atoms, 96 k-points): 14 s on 4 vCPUs (Intel Xeon).", "Our DFT code, HSE06 single point with band energies (10 atoms, 72 k-points, bands at 5 k-points): 32 s on 16 vCPUs (Intel Xeon).", "Our DFT code, r²SCAN single point with band energies (10 atoms, 200 k-points, bands at 4 k-points): 5 s on 4 vCPUs (Intel Xeon).", "Our DFT code, r²SCAN DFPT Γ-point phonons, permittivity and Born charges with their ground state (10 atoms, 96 k-points, further k-points of its own for the field's response): 20 s on 16 vCPUs (Intel Xeon).", "pydefect, finite-size charge corrections, 32 runs: 2 to 4 s each on 4 vCPUs (AMD EPYC), summing to 74 s.", "Its runs, timed or not, include those on the perfect crystal, and the semilocal search for the defect's structures."]}}